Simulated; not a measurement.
{"step": "Al(C2H5)F* → Al(C2H5)* + F*", "face": "RuAl(110)", "about": "Part of a network of reactions for the thermal atomic layer deposition of RuAl on itself. The slab was cut from the crystal at rev-vdW-DF2's lattice (a = 2.993 Å), and is 6.3 Å thick, with its lowest 50% of atoms held and Al and Ru outermost. In rev-vdW-DF2 its surface energy is 42% above that of the lowest face that was tried, (100), at chemical potentials midway between those of the film's equilibria with its two neighbouring solids. In rev-vdW-DF2's tests of this slab with Cl, CO and an adatom, a finer k-mesh than the energies' moved an energy of adsorption by up to 0.007 eV (0.4%), a wider cell (where the site was the same) by 0.01 eV (0.6%), and more held layers by 0.05 eV (2.7%), where the percentages are of those energies' mean size. The clean slab has no moment in rev-vdW-DF2, but r²SCAN+rVV10 has a magnetic state that is 1 meV an atom lower, which isn't used.", "method": "Plane-wave PAW DFT in our DFT code. rev-vdW-DF2 made the structures and vibrations, from starts that learned potentials proposed, and r²SCAN+rVV10, optB88-vdW and RPBE are single points on those structures. optB88-vdW is close kin to rev-vdW-DF2, so their agreement shows little, and RPBE has no dispersion, so it binds large fragments too weakly. A star marks what is adsorbed. Each fragment is alone in its cell on a clean face, where a film that grows is crowded and rough. Energies are electronic, with no zero-point energy unless they say so. The slab is Al32Ru32, with its lowest 32 atoms held, in a cell of 1.01 nm² by 25 Å, with a dipole correction. Its k-mesh is 2×2 shifted for structures and 3×3 for energies, which are extrapolated from a Gaussian smearing of 0.2 eV. Each energy had a search for lower electronic states. rev-vdW-DF2's also tested for a magnet, and the other methods have spin only where it found one. Wavenumbers are with the slab held still, so by the reduced mass the stretch of a bond to one of its atoms is too low, by up to about half where that atom is much the lighter. Reactants and products are each at their lowest found, and apart, from runs that aren't among those timed here. Atoms count as bonded within 1.22 times the sum of their covalent radii plus 0.1 Å, and hollows of different stacking aren't told apart.", "search": "The learned potential PET-MAD began 18 scans and 40 guesses with the bonds half made, and refined the lowest, which it also tried at 24 other places. Another learned potential climbed from 32 copies of the lowest tops. DFT tried 3 of the lowest paths, and a lower one may exist. Moves between sites and conformers are taken to be faster than the step. One calculator jumped between all these structures, which is the likely cause of any warning on its trajectory's energy.", "known_errors": ["Against 15 barriers of small molecules on Ru, Rh, Ir and NiAl, derived from measurements (three are those of functionals that match molecular beams, one of them RPBE), the mean absolute error was 0.41 eV (46% of the mean size) in rev-vdW-DF2, 0.50 (55%) in r²SCAN+rVV10, 0.35 (39%) in optB88-vdW and 0.16 (18%) in RPBE. On average rev-vdW-DF2 put the 7 from the gas 0.56 eV (77%) too low, the 5 splittings on the surface 0.29 eV (31%) too low and the 3 recombinations 0.28 eV (22%) too high. In rev-vdW-DF2, 29 differences between them of over 0.2 eV (0.87 on average) were 58% off, and 86% had the right sign. So rev-vdW-DF2 missed our pass mark (0.2 eV and 25%, with differences under 50% off and 85% right in sign). RPBE met it. Trends between faces are barely tested. No measured case had a halogen, a precursor or a large ligand, or was on Mo or a silicide.", "In all 26 whole reactions that were checked against tabulated enthalpies (of metal halides, carbonyls and RuO₄), all four methods put the way from the gaseous precursor to the film too far uphill, by a mean 1.6 to 1.9 eV a molecule (47% to 57% of the mean size). Their spread doesn't show this error, and how it's shared among the steps is unknown.", "A random 162 steps were searched again on PET-MAD alone, about three times as hard and from another seed. In rev-vdW-DF2 its top was over 0.1 eV lower (about 14% of a typical barrier) in 24, and that much higher in 11. Only 10 of the lower ones were converged saddles that lead to the products, and those were at most 0.5 eV lower.", "As a test of the program alone, VASP made r²SCAN+rVV10 single points on the same structures for 1099 steps of smaller fragments without spin. Its barriers differed from our DFT code's by a mean 0.004 eV (0.6% of their mean size), and by at most 0.03."], "outcome": "The top is a saddle that was converged on DFT's forces, with a negative curvature along its mode. DFT relaxations from its two sides gave the structures before and after it. Those could stop at 0.05 eV/Å, so either may be a shelf and no true minimum.", "top_above_the_reactants_eV": {"rev-vdW-DF2": 0.51, "r²SCAN+rVV10": 0.57, "optB88-vdW": 0.44, "RPBE": 0.38, "range": "0.19 eV, 40% of their mean size (0.13 eV without RPBE)"}, "reaction_energy_eV": {"rev-vdW-DF2": 0.55, "r²SCAN+rVV10": 0.67, "optB88-vdW": 0.5, "RPBE": 0.46, "range": "0.21 eV, 39% of their mean size (0.17 eV without RPBE)", "signs": "agree"}, "rates": {"about": "By transition-state theory, at kT/h over the highest in free energy of the top and the two sides, with no tunnelling, diffusion or count of equivalent paths. Where two fragments meet, a constant is per site, and is to be multiplied by both coverages. The adsorbate's atoms vibrate harmonically on a rigid slab, with imaginary modes and those under 50 cm⁻¹ raised to that, which understates the entropy of what is loosely bound.", "°C": [200, 300, 400], "forward": {"rev-vdW-DF2_zero_point_change_to_the_top_eV": -0.01, "rev-vdW-DF2_prefactor_over_the_top_at_300_°C_per_s": "1.2e+13", "log10_rate_constant_per_s": {"rev-vdW-DF2": [7.7, 8.7, 9.3], "r²SCAN+rVV10": [6.4, 7.7, 8.7], "optB88-vdW": [8.3, 9.2, 9.8], "RPBE": [8.6, 9.6, 10.2], "range": [2.2, 1.9, 1.5], "range_without_RPBE": [1.9, 1.5, 1.1]}}, "backward": {"rev-vdW-DF2_zero_point_change_to_the_top_eV": 0.0, "rev-vdW-DF2_prefactor_over_the_top_at_300_°C_per_s": "3.8e+12", "log10_rate_constant_per_s": {"rev-vdW-DF2": [13.0, 12.9, 12.9], "r²SCAN+rVV10": [13.0, 13.1, 13.1], "optB88-vdW": [13.0, 13.1, 13.0], "RPBE": [13.0, 13.1, 13.1], "range": [0.0, 0.2, 0.2], "range_without_RPBE": [0.0, 0.2, 0.2]}}}, "in_rev-vdW-DF2": {"apart": {"Al(C2H5)F*": "Al to 2 Al and 2 Ru; C to 1 Ru", "Al(C2H5)*": "Al to 2 Al and 2 Ru", "F*": "F to 2 Al"}, "along_the_path": {"before": {"eV_against_the_top_on_the_structures_mesh": -0.4, "parting_Al1–F9_Å": 1.83, "bonded": "Al to 2 Al and 2 Ru; F to 1 Al"}, "top": {"eV_against_the_top_on_the_structures_mesh": 0.0, "parting_Al1–F9_Å": 2.81, "bonded": "Al to 2 Al and 2 Ru; F to 1 Al"}, "after": {"eV_against_the_top_on_the_structures_mesh": 0.0, "parting_Al1–F9_Å": 3.01, "bonded": "Al to 2 Al and 2 Ru; F to 1 Al"}}, "at_the_top": {"bonds_to_the_slab_Å": {"Al1–Ru(s)": [2.48, 2.49], "Al1–Al(s)": [2.76, 2.83], "F9–Al(s)": [1.78]}, "own_bonds_Å": {"Al1–C2": 1.97, "C2–H3": 1.1, "C2–H4": 1.1, "C2–C5": 1.54, "C5–H6": 1.1, "C5–H7": 1.1, "C5–H8": 1.1}, "bader_charge_e": 0.24, "bader_charges_e": {"Al1": 1.76, "C2": -0.66, "H3": 0.0, "H4": -0.0, "C5": 0.03, "H6": 0.0, "H7": -0.01, "H8": -0.01, "F9": -0.87}, "work_function_eV": {"clean": 4.91, "with_it": 4.81}, "d_band_centre_of_the_bonded_atoms_when_clean_eV": -0.83, "largest_move_of_a_slab_atom_Å": 0.13, "wavenumbers_cm-1": "55i 35 47 67 69 131 158 203 225 279 441 588 598 896 926 974 1146 1207 1364 1390 1447 1453 2924 2929 2965 2985 3001", "structure_Å": "Al1 0.00 0.00 1.89; C2 0.06 0.09 3.86; H3 -0.16 -0.92 4.24; H4 -0.77 0.74 4.20; C5 1.41 0.59 4.39; H6 2.24 -0.05 4.07; H7 1.64 1.61 4.03; H8 1.43 0.62 5.49; F9 2.30 -1.60 1.65; Al(s) -1.69 1.20 -0.03; Al(s) 1.66 -1.18 0.04; Ru(s) 0.92 1.31 -0.01; Ru(s) -0.93 -1.30 0.00"}}, "notes": ["In rev-vdW-DF2, r²SCAN+rVV10, optB88-vdW, RPBE the top lies below the reactants or the products, so the barrier is only the rise to the higher of those."], "run_times": ["a search for a fragment's poses with the learned potential PET-MAD (73 atoms): 352 s on 16 vCPUs (AMD EPYC).", "a search for a step's saddles with the learned potential PET-MAD (73 atoms): 245 s on 16 vCPUs (AMD EPYC).", "rev-vdW-DF2 search for a saddle and its ends in our DFT code, with the learned potential PET-MAD choosing the steps (73 atoms): 830 s on 16 vCPUs (AMD EPYC).", "rev-vdW-DF2 relaxation of a slab in our DFT code (64 atoms): 22 s on 16 vCPUs (AMD EPYC).", "rev-vdW-DF2 single point on a slab in our DFT code, with a search for lower electronic states, 3 runs (64 to 73 atoms): 15 to 615 s each on 16 vCPUs (AMD EPYC, Intel Xeon).", "r²SCAN+rVV10 single point on a slab in our DFT code, with a search for lower electronic states, 2 runs (64 to 73 atoms): 186 to 202 s each on 16 vCPUs (Intel Xeon).", "optB88-vdW single point on a slab in our DFT code, with a search for lower electronic states, 2 runs (64 to 73 atoms): 29 to 44 s each on 16 vCPUs (AMD EPYC, Intel Xeon).", "RPBE single point on a slab in our DFT code, with a search for lower electronic states, 2 runs (64 to 73 atoms): 24 to 29 s each on 16 vCPUs (AMD EPYC).", "searches for saddles and their ends with a learned potential, and not DFT (73 atoms): 26 s on one shared H100.", "rev-vdW-DF2 force constants of an adsorbate by finite differences in our DFT code, 2 runs (73 atoms): 291 to 420 s each on 16 vCPUs (AMD EPYC)."]}